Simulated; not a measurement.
{"formula": "Mg4HgS5", "space_group": "R3m", "property": "point defect", "of": {"defect": "Hg vacancy"}, "method": {"name": "HSE06 supercell at one k-point, with the atoms held where r²SCAN left them after a search in PBEsol, and corrected for its size", "program": "VASP 6.6.1, with our DFT code for the band gap and the permittivities, and pydefect 0.10.1 for the correction", "known_error": "This sort of defect wasn't checked systematically, but donors' levels deeper than 0.1 eV were 0.3 eV from measured ones on average, and anion vacancies' 0.5 eV; it binds localised holes less deeply than our study in r²SCAN, by up to 2 eV in the widest gaps."}, "notes": ["Charges from +2 to −2 were calculated, in a supercell of 70 atoms whose images lie 10.7 Å apart. There, at one mean-value k-point, away from Γ, VASP relaxed 24 defect structures with PBEsol, and then, with r²SCAN, the best at each charge that the defect held. A relaxation stops, often at its first step in the second functional, once it is predicted to gain under 4 meV more in the first or 8 meV in the second, and that gain is counted. One that runs out of steps may have up to 50 meV left. The size correction (after Kumagai and Oba) uses a static permittivity of 7.3 to 8.7 by axis.", "At a charge of 0 or above, the vacancy's holes can bond the anions around it in many ways. So further starting structures brought those anions together, or moved one towards the empty site. The most promising new structures, if any, were also relaxed in r²SCAN, and count where it finds them clearly lower. A still lower one isn't ruled out.", "Only the nearest neighbours are listed, so longer bonds may be left out.", "The remaining notes are on the crystal's structure and ground state.", "The gap in r²SCAN is typically 20 to 30% too narrow, by our tests."], "caution": "Some of these results are doubtful; see the notes after them.", "structure": {"cell": {"a": 4.044, "c": 49.432}, "sites": [["Mg", "3a", 0, 0, 0], ["Mg", "3a", 0, 0, 0.1969], ["Mg", "3a", 0, 0, 0.3988], ["Mg", "3a", 0, 0, 0.7978], ["Hg", "3a", 0, 0, 0.597], ["S", "3a", 0, 0, 0.1472], ["S", "3a", 0, 0, 0.3492], ["S", "3a", 0, 0, 0.5454], ["S", "3a", 0, 0, 0.7482], ["S", "3a", 0, 0, 0.9505]], "relaxed_in": "r²SCAN", "starting_structure": "a calculated one from the Alexandria database"}, "values": {"host_band_gap_eV": 2.28, "stable_charges": [2, 0, -2], "further_charges_may_be_stable": true, "transition_levels": [{"charges": "+2/0", "above_valence_band_eV": 0.42, "below_conduction_band_eV": 1.86}, {"charges": "0/-2", "above_valence_band_eV": 1.14, "below_conduction_band_eV": 1.15}]}, "ground_state": {"method": "r²SCAN", "program": "our DFT code", "energy_above_hull_meV_per_atom": 38, "magnetic_order": "none"}, "notes_on_the_results": {"notes": ["VASP then ran HSE06 on five of the defect's structures and on the perfect cell, with the atoms held. Those are the states that were stable in r²SCAN or might become so, and the hybrid hasn't tested any other charge. The valence-band top is the perfect cell's highest level, moved by r²SCAN's step from its k-point to the true top, and the gap of 2.3 eV is HSE06's by our DFT code. These values leave out spin–orbit coupling, which narrows the ground state's gap by 0.03 eV.", "As the Fermi level rises through the gap, the defect's charge goes from +2 to 0, then −2. (+2/0) lies 0.42 eV above the valence-band top and 1.86 eV below the conduction-band bottom. It takes more than one electron at once, and there the charge +1 lies at most 0.42 eV higher (which is what a free hole adds to the charge of 0), so the size of any negative U isn't known. (0/−2) lies 1.14 eV above the valence-band top and 1.15 eV below the conduction-band bottom. It takes more than one electron at once (negative U), and there the charge −1 lies 0.21 eV higher.", "Counting from the valence-band top, the study from r²SCAN's energies, in the same gap, has (+2/0) at 0.35 eV; (0/−1) unsettled at 0.83 eV; (−1/−2) at 1.28 eV. That study's energy at a charge of −1 isn't plain r²SCAN's, whose self-interaction tends to spread a carrier. The trapped hole's energy is taken from its orbital, as calculated in the same structure without that carrier.", "At a charge of −2, its 4 nearest S (at first 2.54 Å away) move by up to 0.4 Å inwards. At a charge of 0, one S atom nearby moves 1.0 Å towards the site, and then has 1 S at 2.11 Å, 1 Mg at 2.54 Å and 1 Hg at 2.57 Å, while one other S atom moves 0.9 Å towards the site. At a charge of +2, one S atom nearby moves 2.2 Å, into the empty site, and then has 2 S at 2.09 Å.", "With self-interaction taken out, the study in r²SCAN traps a hole 1.28 eV from the valence-band top, at a charge of −1. Methods can differ by half an eV or more on such a carrier, even on one structure."]}, "run_times": {"this_property": ["Our DFT code, r²SCAN single point (10 atoms, 49 k-points): 8 s on 4 vCPUs (AMD EPYC).", "Our DFT code, HSE06 single point (10 atoms, 49 k-points): 19 s on 16 vCPUs (Intel Xeon).", "Our DFT code, r²SCAN single point with band energies (10 atoms, 100 k-points, bands at 4 k-points): 6 s on 4 vCPUs (AMD EPYC).", "Our DFT code, r²SCAN DFPT Γ-point phonons, permittivity and Born charges with their ground state (10 atoms, 100 k-points, further k-points of its own for the field's response): 55 s on 16 vCPUs (AMD EPYC).", "pydefect, finite-size charge corrections, 33 runs: 2 to 6 s each on 4 vCPUs, summing to 1.8 min.", "Its runs, timed or not, include those on the perfect crystal, and the semilocal search for the defect's structures."]}}